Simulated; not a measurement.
{"formula": "Hf3ZrMn8", "space_group": "R3m", "property": "plasma frequency and Fermi velocity", "method": {"name": "r²SCAN", "program": "The DFT code and BoltzTraP2 26.3.1", "known_error": "In our tests on 28 metals, its plasma frequencies missed the measured ones by 13% in the median and were mostly too high, most of all in the magnets Fe and FeSn, at 1.7 and 2.6 times the measured."}, "notes": ["BoltzTraP2 interpolated the bands from 590 irreducible k-points. The sums over the Fermi surface are at 300 K, without spin–orbit coupling, averaged over magnetic domains. The plasma frequency is Drude's, unscreened. All electrons are taken to have one mean free path λ, which isn't calculated. Correlations that make electrons heavier are left out.", "These are the figures of the magnetic order that is given, and can change much with that order.", "The remaining notes are on the crystal's structure and ground state.", "A non-collinear magnetic order, of which none was calculated, may be lower.", "r²SCAN can give a metal moments that are too large, or that the real one lacks, and can choose the wrong order.", "r²SCAN's large moments on Mn made several metals' volumes over 5% too large in our tests."], "caution": "The crystal's structure or ground state is in some doubt; see the notes after the results.", "structure": {"cell": {"a": 5.139, "c": 25.083}, "sites": [["Hf", "3a", 0, 0, 0], ["Hf", "3a", 0, 0, 0.1234], ["Hf", "3a", 0, 0, 0.4993], ["Zr", "3a", 0, 0, 0.6233], ["Mn", "3a", 0, 0, 0.3117], ["Mn", "3a", 0, 0, 0.8115], ["Mn", "9b", 0.1664, 0.8336, 0.3952], ["Mn", "9b", 0.1667, 0.8333, 0.8944]], "relaxed_in": "r²SCAN", "starting_structure": "a calculated one from the Alexandria database"}, "values": {"plasma_frequency_eV": 2.09, "rms_fermi_velocity_1e5_m_per_s": 2.14, "resistivity_times_mean_free_path_1e-16_ohm_m2": 26.0, "lowest_plasma_frequency_eV": 2.09, "highest_plasma_frequency_eV": 2.11, "resistivity_times_mean_free_path_along_best_axis_1e-16_ohm_m2": 25.9, "resistivity_times_mean_free_path_along_worst_axis_1e-16_ohm_m2": 26.0, "spin_polarisation_of_current_percent": 12}, "ground_state": {"method": "r²SCAN", "program": "dft", "energy_above_hull_meV_per_atom": 37, "magnetic_order": "ferrimagnetic", "kind_of_order_is_decided_in_this_method": false}, "notes_on_the_results": {"notes": ["The plasma frequency is 2.09 eV in the ab plane and 2.11 along c, with a root mean square of 2.09.", "The resistivity times λ is 26.0 × 10⁻¹⁶ Ω m² in the ab plane and 25.9 along c, with a harmonic mean of 26.0.", "The mean plasma frequency is 1.56 eV for the majority spin and 1.39 eV for the minority spin, which add in squares. In these sums the two spins have 0.33 and 0.26 states per eV and atom, with root-mean-square velocities of 2.14 and 2.13 × 10⁵ m/s. With one relaxation time, the current's spin polarisation is 12%, in favour of the majority spin.", "The remaining notes are on the crystal's structure and ground state.", "The magnetic order is undecided, since the lowest states are too close to rank with confidence.", "In its magnetic order, a distortion strains the crystal by up to 1.0% and shifts atoms by up to 0.08 Å, which is averaged out in the structure that is given."]}, "run_times": {"this_property": ["r²SCAN single point with band energies, 4 runs (12 atoms, 500 k-points, spin-polarised): from 2.2 min (bands at 226 k-points) to 3.0 min (bands at 320 k-points) on 16 vCPUs (AMD EPYC), summing to 10 min.", "BoltzTraP2, band interpolation and Boltzmann transport, 2 runs (12 atoms): 8 s (16 bands, 226 irreducible k-points) and 9 s (17 bands, 590 irreducible k-points) on 4 vCPUs (Intel Xeon).", "Together these used 2.8 vCPU-hours."]}}